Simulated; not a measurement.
{"formula": "Ba3Al2HfO8", "space_group": "P-3m1", "property": "relaxed structure and formation energy", "method": {"name": "r²SCAN", "program": "dft", "known_error": "On oxides and halides in our tests, it missed measured formation enthalpies by 0.07 eV per atom and volumes by 1% on average. Its competing phases and elements may have used any of our builds. Put on one zero, their energies agreed within 0.13 meV per atom in nine of ten, but about one magnetic run in fifty ended in another state."}, "notes": ["A learned potential took the relaxation's first steps, and DFT finished it. No distortion of lower symmetry was looked for, except any that an order of spins or orbitals brings, so the crystal may be unstable against one.", "The values with spin–orbit coupling rest on a further run, with no atom moved. All the others leave it out.", "The hull is built from a list of measured and predicted phases of these elements, in the same method. Most of those were relaxed by a learned potential and then loosely by DFT, which in a few left the potential's cell as it was.", "In our tests the cohesive energies of 22 transition metals missed by 0.4 eV per atom on average, and a compound carries its elements' errors in proportion.", "A label such as Ba1 counts that element's sites, in the structure's order.", "The formation energy is relative to bcc Ba, fcc Al, hcp Hf and O₂ molecules.", "Our list of phases has no other structure of this formula, so none was compared.", "The gap in r²SCAN is typically 20 to 30% too narrow, by our tests."], "values": {"formation_energy_eV_per_atom": -3.329, "energy_above_hull_meV_per_atom": 50, "cohesive_energy_eV_per_atom": 6.36, "band_gap_eV": 4.61, "gap_is_direct": false, "least_direct_gap_eV": 4.69, "density_g_per_cm3": 6.05, "volume_Å3_per_atom": 15.15, "magnetic_order": "none", "formation_energy_with_spin_orbit_eV_per_atom": -3.329, "band_gap_with_spin_orbit_eV": 4.58, "least_direct_gap_with_spin_orbit_eV": 4.63, "dimensions_of_bonding": 3, "is_polar": false, "nearest_neighbours_Å": {"Al–O": 1.7, "Hf–O": 2.09, "Ba–O": 2.41}, "neighbours": {"Ba1": "12 O (6 at 2.98 and 6 at 3.32 Å)", "Ba2": "10 O (1 at 2.41, 6 at 2.88 and 3 at 3.05 Å)", "Al": "4 O (1 at 1.70 and 3 at 1.79 Å) [AlO₄ tetrahedron, angles 105 to 114°]", "Hf": "6 O at 2.09 Å [HfO₆ octahedron]", "O1": "1 Al at 1.70 Å and 4 Ba (1 at 2.41 and 3 at 3.32 Å)", "O2": "1 Al at 1.79 Å, 1 Hf at 2.09 Å (Al–O–Hf 167°) and 4 Ba (2 at 2.88, 1 at 2.98 and 1 at 3.05 Å)"}, "shortest_distances_of_other_pairs_Å": {"Ba–Al": 3.3, "Ba–Hf": 3.58, "Al–Hf": 3.86}, "lowest_mixture_of_other_formulas": [{"formula": "Ba3Al4O9", "space_group": "P-1", "share_of_atoms": 0.571, "formation_energy_eV_per_atom": -3.273, "structure_is_by_analogy": true}, {"formula": "Ba3Hf2O7", "space_group": "I4/mmm", "share_of_atoms": 0.429, "formation_energy_eV_per_atom": -3.521, "structure_is_from": "the Materials Project"}], "energy_above_that_mixture_meV_per_atom": 50}, "structure": {"cell": {"a": 5.749, "c": 7.408}, "sites": [["Ba", "1a", 0, 0, 0], ["Ba", "2d", "1/3", "2/3", 0.3196], ["Al", "2d", "1/3", "2/3", 0.7648], ["Hf", "1b", 0, 0, 0.5], ["O", "2d", "1/3", "2/3", 0.9946], ["O", "6i", 0.1688, 0.8312, 0.6674]], "relaxed_in": "r²SCAN", "before_relaxation": {"source": "a calculated one from the Alexandria database", "space_group": "P-3m1", "cell": {"a": 5.8, "c": 7.496}, "sites": [["Ba", "1a", 0, 0, 0], ["Ba", "2d", "1/3", "2/3", 0.3193], ["Al", "2d", "1/3", "2/3", 0.763], ["Hf", "1b", 0, 0, 0.5], ["O", "2d", "1/3", "2/3", 0.992], ["O", "6i", 0.1685, 0.8315, 0.6656]]}}, "notes_on_the_results": {"notes": ["Through its 12 O, Ba1 shares faces with 6 Ba and 2 Hf, edges with 6 Ba and 6 Al, and corners with 6 Ba. Through its 10 O, Ba2 shares faces with 6 Ba, 1 Al and 3 Hf, edges with 3 Al, and corners with 9 Ba and 1 Al. Through its 4 O, Al shares a face with 1 Ba, edges with 6 Ba, and corners with 1 Ba and 3 Hf. Through its 6 O, Hf shares faces with 8 Ba, and corners with 6 Al.", "No moments survive from a start with parallel spins.", "The band gap is indirect, from K to Γ. The least direct gap lies at Γ."]}, "run_times": {"relaxation_and_ground_state": ["The learned potential PET-MAD, first guess at the structure, which DFT may not use (14 atoms): 17 s on 4 vCPUs (AMD EPYC).", "r²SCAN single point, 3 runs (14 atoms): from 9 s (36 k-points) to 14 s (48 k-points, spin-polarised) on 4 vCPUs (AMD EPYC), summing to 35 s.", "r²SCAN relaxation (14 atoms, 48 k-points, 4 steps): 13 s on 4 vCPUs (AMD EPYC).", "r²SCAN single point with band energies, 2 runs (14 atoms, 48 k-points): 10 s (bands at 11 k-points) and 12 s (bands at 39 k-points) on 4 vCPUs (AMD EPYC).", "r²SCAN+SOC single point with band energies (14 atoms, 36 k-points, bands at 9 k-points): 8 s on 16 vCPUs (AMD EPYC).", "Together these used 7.9 vCPU-minutes."]}}